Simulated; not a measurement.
{"formula": "KInS2", "space_group": "C2/c", "property": "relaxed structure and ground state", "method": {"name": "PBEsol", "program": "dft", "in_general": "The crystal is relaxed with density functional theory in a plane-wave PAW code, using PBEsol, a GGA functional, with spin. DFT starts from a learned potential's guess (PET-MAD or PET-OMat) where that lies near the starting structure, and from the starting structure too where the guess goes far. A few collinear magnetic orders are tried wherever a moment survives, and the relaxation keeps the starting symmetry unless such an order lowers it. All this is at 0 K, for perfectly ordered crystals, without zero-point energy, spin–orbit coupling, a Hubbard U or long-range dispersion forces."}, "structure": {"cell": {"a": 10.989, "b": 10.98, "c": 15.033, "beta": 101.46}, "sites": [["K", "8f", 0.0426, 0.1968, 0.3838], ["K", "8f", 0.2048, 0.4536, 0.1183], ["In", "8f", 0.1011, 0.1841, 0.6572], ["In", "8f", 0.1484, 0.4327, 0.8469], ["S", "4e", 0, 0.4304, 0.25], ["S", "4e", 0, 0.9534, 0.25], ["S", "8f", 0.0368, 0.3204, 0.9468], ["S", "8f", 0.2041, 0.0663, 0.5539], ["S", "8f", 0.2367, 0.1958, 0.2422]], "relaxed_in": "PBEsol", "starting_structure": "a measured one from the Crystallography Open Database", "before_relaxation": {"space_group": "C2/c", "cell": {"a": 11.003, "b": 10.995, "c": 15.021, "beta": 100.6}, "sites": [["K", "8f", 0.0342, 0.1874, 0.384], ["K", "8f", 0.2168, 0.4382, 0.1165], ["In", "8f", 0.1004, 0.1885, 0.6552], ["In", "8f", 0.1478, 0.4361, 0.8448], ["S", "4e", 0, 0.4284, 0.25], ["S", "4e", 0, 0.9487, 0.25], ["S", "8f", 0.0485, 0.3129, 0.9464], ["S", "8f", 0.2017, 0.0643, 0.5557], ["S", "8f", 0.2403, 0.1879, 0.2494]]}}, "values": {"volume_Å3_per_atom": 27.78, "density_g_per_cm3": 3.26, "formation_energy_eV_per_atom": -0.958, "band_gap_eV": 2.11, "least_direct_gap_eV": 2.11, "magnetic_order": "none"}, "measured": ["Measured at an unlisted temperature: a = 11.003 Å, b = 10.995 Å, c = 15.021 Å and β = 100.60° (Eisenmann and Hofmann, Zeitschrift für Kristallographie 195, 318, 1991; COD 8104474). The relaxed volume is 0.5% smaller. In the measured cell, the relaxed fractional coordinates put every atom within 0.22 Å of its measured place."], "notes_on_the_results": {"notes": ["Relaxed KInS₂: space group C2/c, 32 atoms in the primitive cell, 27.78 Å³ per atom, 3.26 g/cm³", "Neighbours: K1 has 7 S (6 at 3.15 to 3.32 and 1 at 3.79 Å) [1 more S at 4.19 Å]. K2 has 7 S at 3.20 to 3.62 Å. In1 and In2 have 4 S at 2.45 to 2.48 Å [InS₄ tetrahedron, angles 103 to 116°]. S1, S2 and S5 have 2 In at 2.46 to 2.48 Å (104 to 105° apart) and 4 K at 3.24 to 3.45 Å. S3 and S4 have 2 In at 2.45 to 2.46 Å (104 to 105° apart) and 3 K (2 at 3.15 to 3.21 and 1 at 3.62 to 3.79 Å). The shortest K–In distance is 3.82 Å, K–K 3.86 Å and In–In 3.86 Å.", "Formation energy: −0.958 eV per atom, from bcc K (space group Im-3m), tetragonal In (space group I4/mmm) and orthorhombic S₈ (space group Fddd).", "Magnetism: no moments survive from a start with parallel spins.", "Band gap (PBEsol): 2.11 eV, direct, at Γ."]}, "run_times": {"this_calculation": ["The learned potential PET-MAD, first guess at the structure, which DFT may not use (32 atoms): 13 s on 4 vCPUs (AMD EPYC).", "PBEsol single point (32 atoms, 12 k-points, spin-polarised): 56 s on 4 vCPUs (Intel Xeon).", "PBEsol single point (32 atoms, 48 k-points): 9 s on 16 vCPUs (AMD EPYC).", "PBEsol relaxation (32 atoms, 12 k-points, 8 steps): 11 s on 16 vCPUs (AMD EPYC).", "PBEsol single point with band energies (32 atoms, 16 k-points, bands at 52 k-points): 21 s on 16 vCPUs (AMD EPYC).", "PBEsol single point with band energies (32 atoms, 16 k-points, bands at 5 k-points): 23 s on 4 vCPUs (Intel Xeon).", "Together these used 17 vCPU-minutes."]}}